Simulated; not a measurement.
{"formula": "Sr2NiCu3Si2", "space_group": "P3m1", "property": "orbital make-up of the electronic states", "method": {"name": "r²SCAN, with Löwdin's projections of the states", "program": "our DFT code", "known_error": "In our tests on 61 crystals, our DFT code and VASP agreed within 0.05 eV on a centre and 1 point on a share nine times in ten, but another choice of orbitals often changes a share by 10 to 60% of itself, and typically moves a centre by 0.1 eV, or by 0.3 for an early metal's d and 0.7 for a metal's p."}, "notes": ["Our DFT code projects the states on free atoms' orbitals, made orthogonal by Löwdin's method, and our own script averages over energy, so counts and shares are approximate.", "A shell's centre is the mean energy of the middle 80% of its filled states, over all its element's atoms, and its marks are the means around their 10% and 90% points. Its count includes its share of the bonds, so a formally empty shell has one too.", "Energies are from the Fermi level, and states are counted down to −12 eV, or −17 for Si 3p. A shell may have gaps between its marks, so its centre is a mean and needn't be a level. Weight in a distant band can pull a mark far out, and the centre too.", "Densities of states are of both spins, and are converged to about 5%, except beside narrow peaks and in dips. Those at the Fermi level are averaged over about 0.1 eV, so beside a steep edge they take in its tail.", "The rest of the states lies in shells that aren't named, such as most elements' outer s, or in no orbital, as between the atoms. Most metals' empty p shells aren't projected on, so their neighbours' counts and shares take in part of that weight.", "The empty d shell of Sr is projected on for the shares, and not for the counts.", "The d shell of Sr is wide enough to take in part of the neighbours' states, so its weight at the Fermi level can be too high."], "values": {"filled_shells": {"Ni 3d": {"electrons_per_atom": 9.0, "centre_eV": -1.89, "lower_mark_eV": -3.5, "upper_mark_eV": -1.0}, "Cu 3d": {"electrons_per_atom": 9.8, "centre_eV": -3.68, "lower_mark_eV": -4.8, "upper_mark_eV": -2.5}, "Si 3p": {"electrons_per_atom": 3.8, "centre_eV": -3.3, "lower_mark_eV": -5.9, "upper_mark_eV": -0.7}}, "states_at_the_fermi_level_per_eV_per_atom": 0.39, "mean_states_per_eV_per_atom_in_ranges_from_the_fermi_level": {"−1.5 to 0 eV": 0.52, "−0.3 to 0 eV": 0.32, "0 to 0.3 eV": 0.43, "0 to 1.5 eV": 0.45}, "shares_at_the_fermi_level_percent": {"Sr 4d": 25, "Si 3p": 25, "Ni 3d": 20, "Cu 3d": 8, "the rest": 21}, "states_at_the_fermi_level_per_eV_per_atom_of_its_element": {"Sr 4d": 0.4, "Ni 3d": 0.64, "Cu 3d": 0.086, "Si 3p": 0.39}}, "structure": {"cell": {"a": 4.09, "c": 10.602}, "sites": [["Sr", "1a", 0, 0, 0], ["Sr", "1b", "1/3", "2/3", 0.4932], ["Ni", "1a", 0, 0, 0.2785], ["Cu", "1a", 0, 0, 0.7133], ["Cu", "1b", "1/3", "2/3", 0.2105], ["Cu", "1b", "1/3", "2/3", 0.7828], ["Si", "1c", "2/3", "1/3", 0.2575], ["Si", "1c", "2/3", "1/3", 0.7488]], "relaxed_in": "r²SCAN", "starting_structure": "a calculated one from the Open Quantum Materials Database"}, "ground_state": {"method": "r²SCAN", "program": "our DFT code", "energy_above_hull_meV_per_atom": 6, "magnetic_order": "none"}, "notes_on_the_results": {"notes": ["Within 1.5 eV of the Fermi level the density of states, per eV and atom and averaged over about 0.1 eV, is highest (0.97) at the lower end of that range. Within 1.5 eV of the Fermi level it is lowest (0.30) at +1.10 eV."]}, "run_times": {"this_property": ["Our DFT code, r²SCAN single point with density of states, 2 runs (8 atoms, 400 k-points, 2,527-point k-mesh for the density of states): 32 to 33 s each on 16 vCPUs (AMD EPYC).", "Of these, the runs added for the analysis of the shells (methods run: r²SCAN) used 8.5 vCPU-minutes.", "Of these, the runs added for the analysis of the Fermi level (methods run: r²SCAN) used 8.8 vCPU-minutes.", "A calculation may also rest on runs that weren't added for it."]}}